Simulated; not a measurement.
{"subject": "A step of wet etching: the Si–O bond of Si(OH)₂F–OSiH₃, attacked in water by HF₂⁻, with 2 further water molecules", "context": "The cluster is a free molecule that stands for one site of SiO₂, with no lattice to hold it. The etchant is met in buffered and dilute HF. Clusters and etchants are crossed systematically, so this needn't be a workable etch, and one step's rate isn't a film's etch rate.", "cluster_smiles": "O[Si:1](O)(F)[O:2][SiH3]", "etchant_smiles": "[F-:3].F", "numbered_atoms": "1 is the centre, 2 leaves it, and 3 or an atom like it attacks. Protons on N, O, S and halogens are free to move, so the names are of the starting forms.", "total_charge": -1, "method": {"search": "A learned potential (OrbMol-v2), with a correction for the solvent that we fitted to DFT, searched at random for the complexes, intermediates and saddles, with protons passing directly or by way of the other molecules. It kept only paths on which the named etchant breaks the named bond, though a water may bind the centre too, and which leave the cluster's other bonds whole. So an attack by another of the molecules, on another bond or on a capping group may be faster. Most of that search ran on a quicker network that we taught to copy the potential, which then refined the lowest. All structures are closed shells, so no path by way of radicals, or of the solid's own electrons and holes, was searched.", "structures_and_vibrations": "B3LYP-D4 in PySCF, in a C-PCM continuum of water with SMD's radii (but at least 2 Å for metals), then converged the lowest candidates, followed each saddle downhill to both its ends by relaxations in short steps, and gave the vibrations, by differences of its forces. Its basis is def2-SVP on H to F, and def2-TZVP on heavier atoms without the main groups' f functions, with diffuse functions on N, chalcogens and halogens. Every structure, vibration and energy here is from DFT or beyond. ", "energies": "Final energies are single points by PySCF, in the def2-TZVPD basis with density fitting, in SMD's continuum of water at 25 °C, with SMD18's radii for Br and I and at least 2 Å for each metal. Elements past Kr have def2's scalar-relativistic core potentials, and there is no other relativity, no spin–orbit coupling and no counterpoise correction. The second continuum is C-PCM, with 1.2 times the van der Waals radii (1.32 Å for H, and at least 2.4 Å for metals) and no surface tensions. The values in a vacuum are on the same structures. There most ions with two or more negative charges don't bind their last electrons, which only the basis holds in. CCSD(T) is a composite estimate of its basis limit in a vacuum, with ωB97M-V's solvation energy added: Hartree–Fock in quadruple zeta, MP2's correlation extrapolated from triple and quadruple zeta (both by PySCF), and Psi4's DLPNO-CCSD(T) less its local MP2 in triple zeta, with its normal cut-offs, but for a tight one on pairs and looser ones on triples. The bases are jun-cc-pV(n+d)Z for H, B to F and Al to Cl, cc-pwCVnZ for the d block, and aug-cc-pwCVnZ less its highest diffuse shell for the heavier p block, with core potentials from Cu on. The d block's outer cores and the heavier p block's d shells are correlated, and other cores are frozen. On 14 small reactions of ours, the local approximation was 0.014 eV (0.6% of their mean size) from canonical CCSD(T) on average, and at most 0.04 eV (3%), and bound every complex a little too weakly.", "charges_and_bond_orders": "Charges, Wiberg's bond orders (both in intrinsic atomic orbitals) and frontier levels are ωB97M-V's in SMD. Atoms are numbered by their lines in that point's own structure, and angles are in degrees.", "free_energies": "A free energy adds to each method's energy the zero-point and thermal terms of a rigid rotor and harmonic oscillator, with Grimme's free-rotor entropy for soft modes, at 1 mol/L. Each state is the lowest arrangement that was found for it, with no symmetry number or entropy of conformers, so values are for one bond. Changes of conformer and of hydrogen bonds, the moves of protons away from an intermediate's centre or within the reactants' and products' complexes, and a metal's uptake of water are all taken to be fast.", "barriers_and_rates": "The barrier is the largest rise in free energy along the path, from the separate reactants, their complex, or any intermediate that is reached before that rise's top. B3LYP-D4, with estimated thermal terms, judges which minima off the path are so reached. But where such a minimum seemed deep enough to raise the barrier, and its way in lay within about 30 kJ/mol of that top, ωB97M-V at 25 °C settles it for all methods. Every method's barrier is along the path that is lowest by ωB97M-V, which needn't be its own lowest. Rates are Eyring's, with no tunnelling or recrossing. The continuum is that of pure water at 25 °C at every temperature, which is a rough stand-in for a hot or concentrated bath, and its own entropy is counted in the energy. Bringing molecules together costs a gas's entropy here, so a barrier from the separate reactants probably grows too fast with temperature, by roughly 15 kJ/mol in 100 K, and these rates give no reliable activation energy."}, "known_errors": "These calculations missed their check against measurements, in every method. On 31 measured rates of molecules in water, ωB97M-V's barriers are 13 kJ/mol (17%) off on average, which is over a hundredfold in rate. It orders 49 of 53 clearly different pairs of molecules' rates rightly, but its differences are about as far off as the measured ones are large. Against 19 etch rates of Si, Ge and their compounds, each taken as one site's barrier, it's 27 kJ/mol (30%) off, and orders only 16 of 21 clear pairs rightly, so it doesn't predict selectivities. Its 22 activation energies are 30 kJ/mol (51%) too low on average. No molecule tested an oxidation, fluoride's attack on Si, or any bond of Si or Ge but Si–O, and nothing tested HfO₂, ZrO₂, a low-k film or any III–V compound but AlN. For Si–O bonds, ωB97M-V's barriers are 13 kJ/mol (19%) too high on average for four methylsiloxanes with H₃O⁺ and OH⁻, but 30 (30%) too low against six etch rates of silica. In our own tests, three new searches in place of the one, with an earlier and less thorough way of following them up, moved 102 barriers by 4 kJ/mol (6%) on average, 13 of them by over 10, and by at most 26. Converging and vibrating the structures again in a triple-zeta basis on every atom moved 21 smaller cases' barriers by 1.2 kJ/mol (1.4%) on average, and by at most 4. The forces leave out the grid's response. Adding it, on a finer grid, moved 34 structures' free energies by 0.3 kJ/mol on average (0.4% of a typical barrier), and by at most 3.", "separate_reactants": {"about": "The zero of every level is the cluster alone at 1 mol/L, and the etchant together with its waters at 1 mol/L, each in the continuum. The etchant's waters are arranged as in a further search, for forms with fewer hydrogen bonds, whose softer vibrations lower the free energy. ", "cluster": {"centre": "Si2", "centre's_charge": 2.03, "centre's_neighbours": [{"atoms": "Si2–O5", "group": "O(Si), which leaves", "length_ang": 1.601, "bond_order": 0.75, "charge": -1.02, "hydrogen_bonds_accepted": 0}, {"atoms": "Si2–O1", "group": "OH", "length_ang": 1.622, "bond_order": 0.77, "charge": -0.91, "hydrogen_bonds_accepted": 0, "angle_from_the_leaving_atom": 113}, {"atoms": "Si2–O3", "group": "OH", "length_ang": 1.62, "bond_order": 0.77, "charge": -0.91, "hydrogen_bonds_accepted": 0, "angle_from_the_leaving_atom": 109}, {"atoms": "Si2–F4", "group": "F", "length_ang": 1.611, "bond_order": 0.62, "charge": -0.59, "hydrogen_bonds_accepted": 0, "angle_from_the_leaving_atom": 107}], "highest_filled_eV": -11.373, "lowest_empty_eV": 0.613, "imaginary_modes_counted_as_real_per_cm": ["38i"]}, "etchant_with_its_waters": {"molecules": "HF₂⁻ + 2 H₂O", "highest_filled_eV": -11.267, "imaginary_modes_counted_as_real_per_cm": ["16i", "4i"]}}, "mechanism": "associative: the centre takes a new group, and the bond breaks afterwards", "lowest_path_found": [{"point": "the reactants' complex", "molecules": "Si₂H₅O₃F + HF₂⁻ + 2 H₂O", "free_energy_at_25_C_kJ_per_mol": {"ωB97M-V": 14.7, "PBE0-D3(BJ)": 10.7, "r²SCAN-D4": 3.9, "LC-ωPBE-D3(BJ)": 19.9, "CCSD(T)": 19.4, "ωB97M-V in C-PCM": 12.4}, "energy_without_thermal_terms_by_ωB97M-V_kJ_per_mol": -59.0, "centre": "Si2", "centre's_charge": 1.99, "centre's_neighbours": [{"atoms": "Si2–O5", "group": "O(Si), which leaves", "length_ang": 1.613, "bond_order": 0.74, "charge": -1.02, "hydrogen_bonds_accepted": 0}, {"atoms": "Si2–O1", "group": "OH", "length_ang": 1.615, "bond_order": 0.8, "charge": -0.94, "hydrogen_bonds_accepted": 0, "angle_from_the_leaving_atom": 109}, {"atoms": "Si2–O3", "group": "OH", "length_ang": 1.616, "bond_order": 0.79, "charge": -0.94, "hydrogen_bonds_accepted": 0, "angle_from_the_leaving_atom": 109}, {"atoms": "Si2–F4", "group": "F", "length_ang": 1.621, "bond_order": 0.6, "charge": -0.59, "hydrogen_bonds_accepted": 0, "angle_from_the_leaving_atom": 107}]}, {"point": "saddle 1", "what": "Between the two ends of its descents, Si2–F7 forms.", "unstable_mode_per_cm": "145i", "that_mode_mostly_changes": ["Si2–F7"], "free_energy_at_25_C_kJ_per_mol": {"ωB97M-V": 29.0, "PBE0-D3(BJ)": 35.3, "r²SCAN-D4": 25.0, "LC-ωPBE-D3(BJ)": 39.0, "CCSD(T)": 36.2, "ωB97M-V in C-PCM": 29.9}, "energy_without_thermal_terms_by_ωB97M-V_kJ_per_mol": -45.2, "centre": "Si2", "centre's_charge": 1.96, "centre's_neighbours": [{"atoms": "Si2–O5", "group": "O(Si), which leaves", "length_ang": 1.638, "bond_order": 0.7, "charge": -1.02, "hydrogen_bonds_accepted": 0}, {"atoms": "Si2–O1", "group": "OH", "length_ang": 1.649, "bond_order": 0.74, "charge": -0.92, "hydrogen_bonds_accepted": 0, "angle_from_the_leaving_atom": 118}, {"atoms": "Si2–O3", "group": "OH", "length_ang": 1.631, "bond_order": 0.77, "charge": -0.94, "hydrogen_bonds_accepted": 0, "angle_from_the_leaving_atom": 117}, {"atoms": "Si2–F4", "group": "F", "length_ang": 1.649, "bond_order": 0.55, "charge": -0.63, "hydrogen_bonds_accepted": 0, "angle_from_the_leaving_atom": 98}, {"atoms": "Si2–F7", "group": "F", "length_ang": 2.17, "bond_order": 0.21, "charge": -0.61, "hydrogen_bonds_accepted": 1, "angle_from_the_leaving_atom": 82}], "other_imaginary_modes_counted_as_real_per_cm": ["13i"]}, {"point": "intermediate 1", "what": "an adduct", "molecules": "Si₂H₅O₃F₂⁻ + HF + 2 H₂O", "free_energy_at_25_C_kJ_per_mol": {"ωB97M-V": 17.5, "PBE0-D3(BJ)": 20.8, "r²SCAN-D4": 12.3, "LC-ωPBE-D3(BJ)": 24.2, "CCSD(T)": 21.2, "ωB97M-V in C-PCM": 12.6}, "energy_without_thermal_terms_by_ωB97M-V_kJ_per_mol": -66.6, "centre": "Si2", "centre's_charge": 1.95, "centre's_neighbours": [{"atoms": "Si2–O5", "group": "O(Si), which leaves", "length_ang": 1.666, "bond_order": 0.68, "charge": -1.02, "hydrogen_bonds_accepted": 0}, {"atoms": "Si2–O1", "group": "OH", "length_ang": 1.687, "bond_order": 0.67, "charge": -0.88, "hydrogen_bonds_accepted": 1, "angle_from_the_leaving_atom": 120}, {"atoms": "Si2–O3", "group": "OH", "length_ang": 1.686, "bond_order": 0.67, "charge": -0.89, "hydrogen_bonds_accepted": 1, "angle_from_the_leaving_atom": 120}, {"atoms": "Si2–F4", "group": "F", "length_ang": 1.693, "bond_order": 0.5, "charge": -0.66, "hydrogen_bonds_accepted": 0, "angle_from_the_leaving_atom": 91}, {"atoms": "Si2–F7", "group": "F", "length_ang": 1.745, "bond_order": 0.47, "charge": -0.66, "hydrogen_bonds_accepted": 0, "angle_from_the_leaving_atom": 91}]}, {"point": "saddle 2", "what": "Between the two ends of its descents, H16 moves from F8 to O5.", "unstable_mode_per_cm": "79, which isn't imaginary", "that_mode_mostly_changes": ["O5–H16", "F8–H16"], "free_energy_at_25_C_kJ_per_mol": {"ωB97M-V": 29.3, "PBE0-D3(BJ)": 34.7, "r²SCAN-D4": 20.9, "LC-ωPBE-D3(BJ)": 38.1, "CCSD(T)": 33.7, "ωB97M-V in C-PCM": 31.2}, "energy_without_thermal_terms_by_ωB97M-V_kJ_per_mol": -48.0, "note": "By ωB97M-V, with the thermal terms, it lies under a neighbouring minimum, and so is no barrier from that side.", "centre": "Si2", "centre's_charge": 1.95, "centre's_neighbours": [{"atoms": "Si2–O5", "group": "O(Si), which leaves", "length_ang": 1.867, "bond_order": 0.43, "charge": -0.94, "hydrogen_bonds_accepted": 1}, {"atoms": "Si2–O1", "group": "OH", "length_ang": 1.654, "bond_order": 0.74, "charge": -0.94, "hydrogen_bonds_accepted": 0, "angle_from_the_leaving_atom": 91}, {"atoms": "Si2–O3", "group": "OH", "length_ang": 1.653, "bond_order": 0.74, "charge": -0.94, "hydrogen_bonds_accepted": 0, "angle_from_the_leaving_atom": 91}, {"atoms": "Si2–F4", "group": "F", "length_ang": 1.655, "bond_order": 0.56, "charge": -0.6, "hydrogen_bonds_accepted": 0, "angle_from_the_leaving_atom": 86}, {"atoms": "Si2–F7", "group": "F", "length_ang": 1.69, "bond_order": 0.51, "charge": -0.65, "hydrogen_bonds_accepted": 0, "angle_from_the_leaving_atom": 175}], "other_changing_bonds": [{"atoms": "O5–H16", "length_ang": 1.25, "bond_order": 0.37}, {"atoms": "F8–H16", "length_ang": 1.103, "bond_order": 0.45}]}, {"point": "intermediate 2", "what": "an adduct", "molecules": "Si₂H₆O₃F₂ + F⁻ + 2 H₂O", "free_energy_at_25_C_kJ_per_mol": {"ωB97M-V": 35.5, "PBE0-D3(BJ)": 39.8, "r²SCAN-D4": 26.2, "LC-ωPBE-D3(BJ)": 44.1, "CCSD(T)": 40.7, "ωB97M-V in C-PCM": 35.8}, "energy_without_thermal_terms_by_ωB97M-V_kJ_per_mol": -46.0, "centre": "Si2", "centre's_charge": 1.96, "centre's_neighbours": [{"atoms": "Si2–O5", "group": "OH(Si), which leaves", "length_ang": 1.973, "bond_order": 0.35, "charge": -0.88, "hydrogen_bonds_accepted": 0}, {"atoms": "Si2–O1", "group": "OH", "length_ang": 1.64, "bond_order": 0.76, "charge": -0.94, "hydrogen_bonds_accepted": 0, "angle_from_the_leaving_atom": 90}, {"atoms": "Si2–O3", "group": "OH", "length_ang": 1.639, "bond_order": 0.76, "charge": -0.94, "hydrogen_bonds_accepted": 0, "angle_from_the_leaving_atom": 90}, {"atoms": "Si2–F4", "group": "F", "length_ang": 1.644, "bond_order": 0.56, "charge": -0.59, "hydrogen_bonds_accepted": 0, "angle_from_the_leaving_atom": 82}, {"atoms": "Si2–F7", "group": "F", "length_ang": 1.672, "bond_order": 0.53, "charge": -0.64, "hydrogen_bonds_accepted": 0, "angle_from_the_leaving_atom": 173}]}, {"point": "held point 1", "what": "No clearly lower saddle was found for this part, in which Si2–O5 breaks. So B3LYP-D4 held that bond at a series of lengths, and relaxed each structure from its neighbour, starting from an arrangement that the learned potential had searched for. This is that scan's highest point.", "scan's_lengths_ang": [1.97, 2.13, 2.3, 2.46], "scan's_B3LYP-D4_energies_above_a_minimum_with_the_bond_whole_kJ_per_mol": [0.0, 0.7, -1.0, -4.3], "free_energy_at_25_C_kJ_per_mol": {"ωB97M-V": 38.3, "PBE0-D3(BJ)": 42.6, "r²SCAN-D4": 29.1, "LC-ωPBE-D3(BJ)": 48.1, "CCSD(T)": 43.9, "ωB97M-V in C-PCM": 37.4}, "energy_without_thermal_terms_by_ωB97M-V_kJ_per_mol": -44.2, "centre": "Si2", "centre's_charge": 1.98, "centre's_neighbours": [{"atoms": "Si2–O5", "group": "OH(Si), which leaves", "length_ang": 2.132, "bond_order": 0.27, "charge": -0.88, "hydrogen_bonds_accepted": 0}, {"atoms": "Si2–O1", "group": "OH", "length_ang": 1.628, "bond_order": 0.78, "charge": -0.94, "hydrogen_bonds_accepted": 0, "angle_from_the_leaving_atom": 88}, {"atoms": "Si2–O3", "group": "OH", "length_ang": 1.627, "bond_order": 0.78, "charge": -0.93, "hydrogen_bonds_accepted": 0, "angle_from_the_leaving_atom": 88}, {"atoms": "Si2–F4", "group": "F", "length_ang": 1.633, "bond_order": 0.58, "charge": -0.59, "hydrogen_bonds_accepted": 0, "angle_from_the_leaving_atom": 80}, {"atoms": "Si2–F7", "group": "F", "length_ang": 1.655, "bond_order": 0.55, "charge": -0.63, "hydrogen_bonds_accepted": 0, "angle_from_the_leaving_atom": 173}]}, {"point": "the products' complex", "molecules": "SiH₂O₂F₃⁻ + SiH₄O + 2 H₂O", "free_energy_at_25_C_kJ_per_mol": {"ωB97M-V": 2.7, "PBE0-D3(BJ)": 9.2, "r²SCAN-D4": -1.8, "LC-ωPBE-D3(BJ)": 13.9, "CCSD(T)": 3.6, "ωB97M-V in C-PCM": 2.5}, "energy_without_thermal_terms_by_ωB97M-V_kJ_per_mol": -80.8, "centre": "Si2", "centre's_charge": 1.99, "centre's_neighbours": [{"atoms": "Si2–O5", "group": "OH(Si), which leaves", "length_ang": 3.715, "bond_order": 0, "charge": -0.91, "hydrogen_bonds_accepted": 1}, {"atoms": "Si2–O1", "group": "OH", "length_ang": 1.67, "bond_order": 0.68, "charge": -0.89, "hydrogen_bonds_accepted": 1}, {"atoms": "Si2–O3", "group": "OH", "length_ang": 1.671, "bond_order": 0.71, "charge": -0.93, "hydrogen_bonds_accepted": 0}, {"atoms": "Si2–F4", "group": "F", "length_ang": 1.702, "bond_order": 0.5, "charge": -0.66, "hydrogen_bonds_accepted": 0}, {"atoms": "Si2–F7", "group": "F", "length_ang": 1.647, "bond_order": 0.58, "charge": -0.61, "hydrogen_bonds_accepted": 0}, {"atoms": "Si2–F8", "group": "F", "length_ang": 1.716, "bond_order": 0.49, "charge": -0.65, "hydrogen_bonds_accepted": 0}]}], "barrier": {"at_25_C_kJ_per_mol": {"ωB97M-V": 38.3, "PBE0-D3(BJ)": 42.6, "r²SCAN-D4": 29.1, "LC-ωPBE-D3(BJ)": 48.1, "CCSD(T)": 43.9, "ωB97M-V in C-PCM": 37.4}, "range_over_the_methods_kJ_per_mol": 19.0, "that_range_as_percent_of_ωB97M-V's_barrier": 50, "by_ωB97M-V_it_runs": "from the separate reactants to held point 1", "its_parts_by_ωB97M-V_kJ_per_mol": {"energy_in_a_vacuum": -96.1, "the_continuum": 51.9, "zero_point_energy": 17.5, "thermal_enthalpy": -6.9, "minus_T_times_entropy": 71.9}, "the_same_rise_by_the_structures'_B3LYP-D4_kJ_per_mol": 52.5}, "rates": [{"celsius": 25, "barrier_by_ωB97M-V_kJ_per_mol": 38.3, "log10_of_the_rate_per_second_with_1_mol_per_L_of_etchant": {"ωB97M-V": 6.1, "PBE0-D3(BJ)": 5.3, "r²SCAN-D4": 7.7, "LC-ωPBE-D3(BJ)": 4.4, "CCSD(T)": 5.1, "ωB97M-V in C-PCM": 6.2}, "log10_of_the_dilute_rate_constant_from_the_separate_reactants_by_ωB97M-V_L_per_mol_s": 6.1}, {"celsius": 80, "barrier_by_ωB97M-V_kJ_per_mol": 50.7, "log10_of_the_rate_per_second_with_1_mol_per_L_of_etchant": {"ωB97M-V": 5.4, "PBE0-D3(BJ)": 4.7, "r²SCAN-D4": 6.7, "LC-ωPBE-D3(BJ)": 3.9, "CCSD(T)": 4.5, "ωB97M-V in C-PCM": 5.5}}], "another_path": {"mechanism": "associative: the centre takes a new group, and the bond breaks afterwards", "points": ["the reactants' complex", "saddle 1", "intermediate 1", {"point": "saddle 3", "what": "Between the two ends of its descents, Si2–O5 breaks and H16 moves from F8 to O5.", "unstable_mode_per_cm": "150i", "that_mode_mostly_changes": ["Si2–O5"], "free_energy_at_25_C_kJ_per_mol": {"ωB97M-V": 42.4, "PBE0-D3(BJ)": 47.5, "r²SCAN-D4": 34.8, "LC-ωPBE-D3(BJ)": 51.4, "CCSD(T)": 47.6, "ωB97M-V in C-PCM": 44.5}, "energy_without_thermal_terms_by_ωB97M-V_kJ_per_mol": -35.5, "centre": "Si2", "centre's_charge": 1.99, "centre's_neighbours": [{"atoms": "Si2–O5", "group": "OH(Si), which leaves", "length_ang": 2.198, "bond_order": 0.24, "charge": -0.89, "hydrogen_bonds_accepted": 0}, {"atoms": "Si2–O1", "group": "OH", "length_ang": 1.619, "bond_order": 0.8, "charge": -0.93, "hydrogen_bonds_accepted": 0, "angle_from_the_leaving_atom": 88}, {"atoms": "Si2–O3", "group": "OH", "length_ang": 1.638, "bond_order": 0.75, "charge": -0.91, "hydrogen_bonds_accepted": 0, "angle_from_the_leaving_atom": 84}, {"atoms": "Si2–F4", "group": "F", "length_ang": 1.623, "bond_order": 0.59, "charge": -0.58, "hydrogen_bonds_accepted": 0, "angle_from_the_leaving_atom": 80}, {"atoms": "Si2–F7", "group": "F", "length_ang": 1.643, "bond_order": 0.56, "charge": -0.62, "hydrogen_bonds_accepted": 0, "angle_from_the_leaving_atom": 175}], "other_changing_bonds": [{"atoms": "O5–H16", "length_ang": 1.045, "bond_order": 0.61}, {"atoms": "F8–H16", "length_ang": 1.394, "bond_order": 0.22}]}, "the products' complex"], "barrier_at_25_C_kJ_per_mol": {"ωB97M-V": 42.4, "PBE0-D3(BJ)": 47.5, "r²SCAN-D4": 34.8, "LC-ωPBE-D3(BJ)": 51.4, "CCSD(T)": 47.6, "ωB97M-V in C-PCM": 44.5}}, "net_reaction": {"about": "That bond's reaction with the neutral reagent, between separate molecules in the continuum with no explicit water, each at 1 mol/L but for water, which is pure. Against eight measured equilibria, ωB97M-V's net reactions are 28 kJ/mol (109%) too favourable for the four in which HF replaces a borate's OH, and 6 (47%) off on average for the rest. Against the NBS tables (Wagman et al., J. Phys. Chem. Ref. Data 11, Suppl. 2, 1982), ωB97M-V in SMD hydrates a lone HF 14 kJ/mol (43%) too weakly, and a water 4 kJ/mol (16%) too strongly, which by itself makes the side with HF too high.", "smiles": "F + O[Si](O)(F)O[SiH3] >> O[SiH3] + O[Si](O)(F)F", "free_energy_at_25_C_kJ_per_mol": {"ωB97M-V": -25.3, "PBE0-D3(BJ)": -23.9, "r²SCAN-D4": -28.9, "LC-ωPBE-D3(BJ)": -22.0, "CCSD(T)": -24.2, "ωB97M-V in C-PCM": -21.9}, "energy_without_thermal_terms_by_ωB97M-V_kJ_per_mol": -19.7}, "starts_in_the_search": 9988, "doubts": ["Some of these results are doubtful; see the notes after them."], "series": ["Si–OSiH₃, with OH or F on the centre, in which what changes is the number of F groups on the centre", "Si(OH)₂F–OSiH₃ with each etchant"], "structures_ang": {"the separate cluster": ["O -0.941 -0.602 2.108", "Si -0.196 0.343 1.020", "O 1.367 0.497 1.417", "F -0.907 1.789 1.046", "O -0.298 -0.211 -0.478", "Si 0.208 -0.415 -2.037", "H -1.900 -0.738 2.070", "H 1.624 0.772 2.311", "H -0.472 0.583 -2.893", "H -0.159 -1.785 -2.459", "H 1.676 -0.231 -2.105"], "the reactants' complex": ["O -0.976 -0.984 0.931", "Si 0.094 -1.051 -0.276", "O 1.271 0.057 -0.251", "F -0.720 -0.885 -1.667", "O 0.760 -2.520 -0.297", "Si 2.146 -3.415 -0.326", "F 0.662 2.552 -0.105", "F -0.188 2.891 2.033", "O -2.328 1.274 1.226", "O -1.717 2.209 -1.326", "H -1.509 -0.144 1.073", "H 1.056 1.033 -0.197", "H 2.901 -3.207 0.932", "H 1.757 -4.837 -0.454", "H 2.982 -3.011 -1.481", "H 0.215 2.758 1.083", "H -2.281 1.608 0.298", "H -1.695 1.849 1.700", "H -1.621 1.439 -1.908", "H -0.807 2.384 -0.988"], "saddle 1": ["O -0.906 -1.253 2.477", "Si 0.528 -1.035 1.693", "O 0.816 -1.764 0.263", "F 1.363 -2.098 2.639", "O 1.397 0.311 2.033", "Si 1.498 1.874 1.520", "F -0.658 0.373 0.544", "F -2.571 -0.061 -0.700", "O 0.900 -0.514 -2.140", "O -1.639 -0.645 -3.190", "H -1.627 -0.700 2.146", "H 0.745 -1.249 -0.581", "H 1.678 1.961 0.051", "H 0.325 2.672 1.942", "H 2.706 2.438 2.174", "H -1.715 0.126 -0.146", "H 0.014 -0.519 -2.579", "H 1.097 0.424 -1.990", "H -2.091 -0.410 -2.351", "H -1.861 0.070 -3.806"], "intermediate 1": ["O -0.144 -0.816 -1.071", "Si -0.688 0.457 -0.108", "O 0.275 1.050 1.142", "F -1.339 -0.675 0.969", "O -2.191 1.121 -0.382", "Si -2.738 2.370 -1.302", "F 0.043 1.597 -1.208", "F 3.506 -3.058 -0.849", "O 1.795 -0.857 2.412", "O 1.437 -2.572 0.318", "H 2.643 -2.839 -0.362", "H 0.850 1.781 0.870", "H -4.203 2.457 -1.083", "H -2.490 2.139 -2.747", "H -2.122 3.660 -0.902", "H 0.328 -0.521 -1.864", "H 1.229 -0.135 2.042", "H 1.352 -1.131 3.229", "H 1.609 -2.027 1.130", "H 0.847 -2.000 -0.235"], "saddle 2": ["O 1.433 1.519 1.035", "Si -0.216 1.562 0.913", "O -1.012 2.071 -0.443", "F -1.113 1.027 2.196", "O -0.260 -0.210 0.327", "Si -0.913 -1.523 1.115", "F -0.254 3.123 1.561", "F 0.814 -0.701 -1.709", "O -1.546 0.405 -2.631", "O 2.979 -0.587 0.015", "H 1.905 0.711 0.737", "H -1.237 1.411 -1.135", "H -0.625 -2.698 0.257", "H -0.281 -1.724 2.439", "H -2.379 -1.385 1.272", "H 0.312 -0.465 -0.756", "H -0.719 -0.108 -2.530", "H -2.254 -0.242 -2.494", "H 2.367 -0.792 -0.721", "H 2.999 -1.395 0.551"], "intermediate 2": ["O 1.411 1.504 1.034", "Si -0.224 1.599 0.940", "O -1.019 2.049 -0.422", "F -1.106 1.012 2.197", "O -0.292 -0.282 0.350", "Si -0.960 -1.574 1.187", "F -0.268 3.139 1.590", "F 0.789 -0.839 -1.714", "O -1.333 0.449 -2.639", "O 2.904 -0.483 -0.153", "H 1.889 0.718 0.678", "H -1.185 1.402 -1.148", "H -0.697 -2.770 0.354", "H -0.307 -1.727 2.505", "H -2.418 -1.387 1.348", "H 0.191 -0.529 -0.578", "H -0.543 -0.112 -2.449", "H -2.086 -0.161 -2.618", "H 2.221 -0.718 -0.827", "H 3.033 -1.292 0.365"], "held point 1": ["O 1.370 1.476 1.062", "Si -0.244 1.668 0.963", "O -1.009 2.061 -0.418", "F -1.143 1.042 2.173", "O -0.356 -0.368 0.337", "Si -0.944 -1.633 1.255", "F -0.272 3.191 1.609", "F 0.759 -0.960 -1.761", "O -1.184 0.542 -2.660", "O 2.813 -0.433 -0.223", "H 1.832 0.704 0.648", "H -1.118 1.423 -1.168", "H -0.687 -2.874 0.487", "H -0.240 -1.699 2.555", "H -2.399 -1.477 1.474", "H 0.113 -0.622 -0.555", "H -0.446 -0.089 -2.452", "H -1.977 -0.010 -2.731", "H 2.127 -0.710 -0.885", "H 3.006 -1.232 0.291"], "the products' complex": ["O 0.789 0.530 0.866", "Si 2.026 1.059 -0.124", "O 2.350 0.389 -1.619", "F 3.136 -0.020 0.583", "O -1.620 0.343 -0.136", "Si -1.899 0.886 -1.674", "F 2.945 2.322 0.398", "F 0.933 2.185 -0.818", "O -1.698 -2.232 0.860", "O 0.754 -1.907 2.087", "H 0.935 -0.308 1.371", "H 1.835 0.789 -2.335", "H -3.210 0.318 -2.073", "H -0.855 0.418 -2.619", "H -1.978 2.366 -1.732", "H -2.457 -2.320 1.456", "H 0.651 -1.881 3.050", "H -1.781 -1.329 0.471", "H -0.705 0.488 0.254", "H -0.151 -2.095 1.734"], "saddle 3": ["O 1.095 1.440 0.818", "Si -0.503 1.638 0.981", "O -1.525 1.900 -0.273", "F -1.164 1.052 2.343", "O -0.734 -0.471 0.410", "Si -1.118 -1.710 1.457", "F -0.463 3.202 1.484", "F 0.343 -1.093 -1.686", "O 0.438 1.158 -3.064", "O 2.420 -0.689 -0.155", "H 1.519 0.596 0.511", "H -1.820 1.110 -0.748", "H -1.003 -2.981 0.703", "H -0.182 -1.732 2.605", "H -2.505 -1.541 1.946", "H -0.307 -0.741 -0.505", "H 0.413 0.295 -2.579", "H 0.881 0.959 -3.901", "H 1.718 -0.957 -0.805", "H 2.496 -1.436 0.457"]}, "notes_on_the_results": {"doubts": ["For saddle 2: the surface is so flat that the vibrations don't confirm it as a saddle.", "The highest point of the climb is held point 1, and no saddle, so the barrier is only a rough one."]}, "run_times": ["search by a learned potential (OrbMol-v2) plus a model of solvation, 5 runs (9 to 20 atoms): 97 to 988 s each on 16 vCPUs (AMD EPYC, Intel Xeon).", "convergence of saddles, with the descents to their ends, by B3LYP-D4 in C-PCM water, in PySCF, 4 runs (20 atoms): 402 to 1,554 s each on 8 vCPUs (AMD EPYC, Intel Xeon).", "relaxation of the lowest candidates by B3LYP-D4 in C-PCM water, in PySCF, 6 runs (20 atoms): 35 to 802 s each on 8 vCPUs (AMD EPYC, Intel Xeon).", "vibrations by B3LYP-D4 in C-PCM water, in PySCF, 8 runs (20 atoms): 308 to 431 s each on 16 vCPUs (AMD EPYC, Intel Xeon).", "def2-TZVPD single points in PySCF, in four functionals in SMD water, and in ωB97M-V also in C-PCM and a vacuum, 16 runs (2 to 20 atoms): 11 to 611 s each on 4 vCPUs (AMD EPYC, Intel Xeon).", "relaxed scan of a bond by B3LYP-D4 in C-PCM water, in PySCF (20 atoms): 157 s on 8 vCPUs (AMD EPYC).", "relaxation of the lowest candidates by B3LYP-D4 in C-PCM water, in PySCF, 7 runs (2 to 11 atoms): 12 to 236 s each on 4 vCPUs (AMD EPYC).", "vibrations by B3LYP-D4 in C-PCM water, in PySCF, 7 runs (2 to 11 atoms): 7 to 245 s each on 4 vCPUs (AMD EPYC).", "search by a learned potential (OrbMol-v2) plus a model of solvation, 3 runs (2 to 7 atoms): 11 to 118 s each on 4 vCPUs (AMD EPYC)."]}